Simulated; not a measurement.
{"formula": "Ra2Cr2Ti4O13", "space_group": "C2/m", "property": "relaxed structure and formation energy", "method": {"name": "r²SCAN+U (U = 1 eV on Cr and 1.4 eV on Ti)", "program": "dft", "known_error": "On oxides and halides with a U in our tests, it missed measured formation enthalpies by 0.03 eV per atom and volumes by 1% on average."}, "notes": ["DFT took every step of the relaxation. No distortion of lower symmetry was looked for, except any that an order of spins or orbitals brings, so the crystal may be unstable against one.", "The values with spin–orbit coupling rest on a further run, with no atom moved and the spins started along c. All the others leave it out.", "The hull is built from a list of measured and predicted phases of these elements, in the same method. Most of those were relaxed by a learned potential and then loosely by DFT, which in a few left the potential's cell as it was.", "The energies of the metals with a U, and of O₂, F₂ and Cl₂, each have a shift that is fitted to measured formation enthalpies.", "A label such as Ti1 counts that element's sites, in the structure's order.", "The formation energy is relative to bcc Ra, Cr's fitted energy, Ti's fitted energy and O₂'s fitted energy.", "Our list of phases has no other structure of this formula, so none was compared.", "Nearly all the compounds of Ra from which the hull is built are copies of like elements' compounds, so a missing competing phase is likelier than usual.", "Radium has no stable isotope, so this crystal is radioactive.", "Its gap is called direct or indirect in the zone of the magnetic cell, which is twice as large as the crystal's primitive cell and folds its bands.", "In our tests on oxides, the gap in r²SCAN with a U missed measured ones by 0.5 eV on average, and was about as often too wide as too narrow.", "r²SCAN+U can choose the wrong magnetic order, or give one to a crystal that really has none."], "values": {"formation_energy_eV_per_atom": -3.107, "energy_above_hull_meV_per_atom": 0, "band_gap_eV": 2.45, "gap_is_direct": false, "least_direct_gap_eV": 2.47, "density_g_per_cm3": 5.87, "volume_Å3_per_atom": 12.88, "magnetic_order": "antiferromagnetic", "kind_of_order_is_decided_in_this_method": true, "net_moment_μB_per_formula_unit": 0.0, "formation_energy_with_spin_orbit_eV_per_atom": -3.107, "band_gap_with_spin_orbit_eV": 2.45, "dimensions_of_bonding": 3, "is_polar": false, "nearest_neighbours_Å": {"Ti–O": 1.77, "Cr–O": 1.95, "Ra–O": 2.74}, "neighbours": {"Ra": "11 O at 2.74 to 3.22 Å", "Cr": "6 O at 1.95 to 2.03 Å [CrO₆ octahedron, angles 82 to 99°]", "Ti1 and Ti2": "6 O at 1.77 to 2.21 Å [TiO₆ octahedron, uneven bonds, angles 76 to 108°]", "O1": "2 Ti at 1.94 Å (180° apart) and 4 Ra at 3.07 Å", "O2": "2 Ti at 1.77 and 2.21 Å (104° apart) and 2 Ra at 2.74 Å", "O3 and O4": "1 Ti at 1.79 to 1.82 Å, 1 Cr at 1.95 to 1.99 Å (Ti–O–Cr 105 to 168°) and 2 Ra at 2.80 to 2.88 Å", "O5": "2 Cr at 1.99 Å, 2 Ti at 2.06 and 2.18 Å and 1 Ra at 3.20 Å", "O6": "1 Cr at 2.03 Å and 3 Ti (2 at 2.03 and 1 at 2.19 Å)", "O7": "2 Ti at 1.99 Å, 1 Cr at 2.02 Å and 2 Ra at 3.15 and 3.22 Å"}, "shortest_distances_of_other_pairs_Å": {"Cr–Ti": 2.99, "Ti–Ti": 3.16, "Ra–Cr": 3.53, "Ra–Ti": 3.56, "Ra–Ra": 3.94, "Cr–Cr": 3.94}, "lowest_mixture_of_other_formulas": [{"formula": "RaTi2O5", "space_group": "Pnma", "share_of_atoms": 0.762, "formation_energy_eV_per_atom": -3.333, "structure_is_by_analogy": true}, {"formula": "Cr2O3", "space_group": "R-3c", "share_of_atoms": 0.238, "formation_energy_eV_per_atom": -2.375, "structure_is_from": "the Materials Project"}], "energy_above_that_mixture_meV_per_atom": -2}, "structure": {"cell": {"a": 15.16, "b": 3.943, "c": 9.144, "beta": 98.34}, "sites": [["Ra", "4i", 0.448, 0, 0.231], ["Cr", "4i", 0.2447, 0, 0.7612], ["Ti", "4i", 0.1246, 0, 0.0878], ["Ti", "4i", 0.1691, 0, 0.4358], ["O", "2a", 0, 0, 0], ["O", "4i", 0.0722, 0, 0.3013], ["O", "4i", 0.1329, 0, 0.6168], ["O", "4i", 0.171, 0, 0.919], ["O", "4i", 0.2379, 0, 0.2427], ["O", "4i", 0.3003, 0, 0.5724], ["O", "4i", 0.3661, 0, 0.8852]], "relaxed_in": "r²SCAN+U (U = 1 eV on Cr and 1.4 eV on Ti)", "before_relaxation": {"source": "a guess, made by putting other elements into another crystal's structure, with its cell estimated from like compounds, by learned potentials and a fit to DFT's volumes", "space_group": "C2/m", "cell": {"a": 15.01, "b": 3.9, "c": 9.132, "beta": 98.29}, "sites": [["Ra", "4i", 0.4475, 0, 0.2289], ["Cr", "4i", 0.2429, 0, 0.7588], ["Ti", "4i", 0.1245, 0, 0.0872], ["Ti", "4i", 0.1667, 0, 0.4357], ["O", "2a", 0, 0, 0], ["O", "4i", 0.0686, 0, 0.3004], ["O", "4i", 0.1295, 0, 0.617], ["O", "4i", 0.1692, 0, 0.915], ["O", "4i", 0.238, 0, 0.2442], ["O", "4i", 0.3004, 0, 0.572], ["O", "4i", 0.366, 0, 0.8837]]}}, "notes_on_the_results": {"notes": ["Through its 11 O, Ra shares faces with 3 Ra, 2 Cr and 4 Ti, and corners with 2 Ra, 2 Cr and 6 Ti. Through its 6 O, Cr shares faces with 2 Ra, edges with 5 Ti, and corners with 2 Ra, 2 Cr (Cr–O–Cr 164°) and 1 Ti. Through its 6 O, Ti1 shares faces with 4 Ra, edges with 2 Cr and 1 Ti, and corners with 1 Ra, 1 Cr and 3 Ti (Ti–O–Ti 165 to 180°). Through its 6 O, Ti2 shares edges with 3 Cr and 3 Ti, and corners with 5 Ra and 2 Ti (Ti–O–Ti 153°).", "The relaxed crystal is itself among the listed phases, one built by analogy with a form of Ba₂Cr₂Ti₄O₁₃.", "Occupations of the d shells' natural orbitals, out of 1 for each spin, with U = 1 eV on Cr and 1.4 eV on Ti: Cr, majority 0.98 × 2, 0.97, 0.31, 0.29 and minority 0.24, 0.23, 0.10 × 3; Ti1, majority 0.29, 0.27, 0.21 × 2, 0.15 and minority 0.29, 0.27, 0.19 × 2, 0.15; Ti2, majority 0.31, 0.27, 0.19 × 2, 0.17 and minority 0.31, 0.27, 0.19 × 2, 0.16."]}, "run_times": {"relaxation_and_ground_state": ["r²SCAN+U single point, 5 runs (21 atoms): from 42 s (24 k-points, light settings) to 1.7 min (36 k-points, spin-polarised) on 4 vCPUs (Intel Xeon), summing to 5.9 min.", "r²SCAN+U single point, 10 runs (spin-polarised): from 11 s (42 atoms, 12 k-points, light settings) to 2.5 min (42 atoms, 72 k-points) on 16 vCPUs, summing to 6.9 min.", "r²SCAN+U relaxation, 2 runs (spin-polarised): 99 s (21 atoms, 36 k-points, 10 steps) and 1.8 min (42 atoms, 18 k-points, 6 steps) on 16 vCPUs.", "r²SCAN+U single point with band energies, 3 runs (42 atoms, spin-polarised): from 50 s (12 k-points, bands at 15 k-points) to 5.6 min (72 k-points, bands at 106 k-points) on 16 vCPUs (Intel Xeon), summing to 10 min.", "r²SCAN+U+SOC single point with band energies (42 atoms, 12 k-points, bands at 15 k-points): 11 min on 16 vCPUs (Intel Xeon).", "Together these used 8.8 vCPU-hours."]}}